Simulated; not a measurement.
{"formula": "La6Co2Ga", "space_group": "Immm", "property": "magnetic ground state among collinear orders", "method": {"name": "r²SCAN", "program": "dft", "known_error": "On metals of V to Ni other than oxides and halides in our tests, it told rightly whether a magnet has a net moment or is an antiferromagnet in 82 of 96, made strong magnets' net moments 14% too large on average, and gave moments to 13 of 22 that have no magnetic order. Its competing phases and elements may have used any of our builds. Put on one zero, their energies agreed within 0.13 meV per atom in nine of ten, but about one magnetic run in fifty ended in another state."}, "notes": ["r²SCAN puts the magnetic metals Cr, Fe and Co too low in energy beside many of their compounds, so one that has been made can seem unstable, most of all where that element is among its competing phases."], "values": {"magnetic_order": "none", "kind_of_order_is_decided_in_this_method": true, "net_moment_μB_per_formula_unit": 0.0}, "structure": {"cell": {"a": 9.28, "b": 10.3, "c": 10.533}, "sites": [["La", "8l", 0, 0.3029, 0.2239], ["La", "8m", 0.1868, 0, 0.1644], ["La", "8n", 0.2996, 0.3316, 0], ["Co", "4g", 0, 0.2324, 0], ["Co", "4i", 0, 0, 0.3471], ["Ga", "2b", 0, 0.5, 0.5], ["Ga", "2d", 0.5, 0, 0.5]], "relaxed_in": "r²SCAN", "starting_structure": "a calculated one from the Alexandria database"}, "ground_state": {"method": "r²SCAN", "program": "dft", "energy_above_hull_meV_per_atom": 38}, "notes_on_the_results": {"notes": ["No lower state came from starting with parallel or opposed spins. The first, coarse run had moments, which died in the relaxation."]}}